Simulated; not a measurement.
{"property": "how strain changes a point defect's energies", "host": "L1₂ Al3Sc", "formula": "Al3Sc", "defect": "Nb on a site of Sc", "symbol": "Nb_Sc", "method": "Plane-wave PAW DFT, in a supercell of 108 sites with 6×6×6 k-points, Methfessel–Paxton smearing of 0.2 eV and the defect's own symmetry, at 0 K and without vibrations, dispersion or spin–orbit coupling. It started on that site and was rattled and relaxed, and no other site was searched. PBEsol relaxed the atoms to 0.005 eV/Å without strain, and to 0.01 at each strain of the series. r²SCAN and RPBE each moved the atoms again, without strain. Each method has its own lattice and elastic constants, and its cutoff's middle is 390 eV in PBEsol, 450 eV in r²SCAN and 390 eV in RPBE. Each relaxed cell was searched for lower electronic states of that symmetry. A strained one starts from the unstrained structure and magnetic order, so another form may come lower under strain. Dipoles come from the stress less the perfect supercell's, averaged over the defect's own symmetry.", "known_error": "On about 4×4×4 k-points the main method (PBEsol, or RPBE in Fe, Co and Ni) missed 63 measured volumes of solutes and vacancies in elemental metals by just over 25% of their mean size on average, with every clear sign right, which narrowly fails a mark that was set beforehand. It was worst in iron and for both vacancies that were checked, whose contractions came out about twice the measured ones. No compound was checked. The series' departures from straight lines depend on the k-mesh, and are unsure.", "definitions": "Strain and stress are positive in tension. The conventional cell's a lies along x and its b in the plane of x and y, and tensors are listed as xx, yy, zz, yz, xz and xy. The elastic dipole is minus the formation energy's slope in the strain, with the atoms' chemical potentials fixed. The relaxation volume is that energy's slope in the pressure, where 1 Å³ is 6.24 meV/GPa. It's the crystal's change of volume at a fixed number of sites. An atom's listed neighbours are only its nearest, and may leave out bonds that are over about a tenth longer. Under biaxial strain the crystal is a film on the named plane with a free face, and under uniaxial stress a bar along the named direction with free sides, both by linear elasticity.", "notes": [], "host_crystal": {"space_group": "Pm-3m", "a_b_c_Å": {"PBEsol": [4.071, 4.071, 4.071], "r²SCAN": [4.086, 4.086, 4.086], "RPBE": [4.138, 4.138, 4.138]}, "volume_per_atom_Å3": {"PBEsol": 16.87, "r²SCAN": 17.06, "RPBE": 17.71}, "bulk_modulus_GPa": {"PBEsol": 92, "r²SCAN": 94, "RPBE": 83}, "elastic_constants_in_PBEsol_GPa": {"C11": 192, "C12": 42, "C44": 78}}, "structure_in_PBEsol": {"point_group_within_0.04_Å": "m-3m", "in_words": "One Nb has 12 Al at 2.86 Å, and lies on a site of Sc, which in the perfect crystal has 12 neighbours at a mean 2.88 Å.", "nearest_atoms_Å": ["Nb 0.00 0.00 0.00", "Al 0.00 2.02 2.02", "Al 2.02 0.00 2.02", "Al 2.02 2.02 0.00", "Al 0.00 -2.02 -2.02", "Al -2.02 -2.02 0.00", "Al 0.00 2.02 -2.02", "Al 2.02 0.00 -2.02", "Al -2.02 0.00 2.02", "Al -2.02 2.02 0.00", "Al -2.02 0.00 -2.02", "Al 0.00 -2.02 2.02", "Al 2.02 -2.02 0.00"]}, "Bader_charges_and_volumes_in_PBEsol": "Nb -0.27 e and 20.5 Å³; the perfect host's Al -0.36 e and 18.4 Å³; the perfect host's Sc +1.09 e and 12.2 Å³", "elastic_dipole_eV": {"PBEsol": [-3.7, -3.7, -3.7, 0.0, 0.0, 0.0], "r²SCAN": [-4.1, -4.1, -4.1, 0.0, 0.0, 0.0], "RPBE": [-3.7, -3.7, -3.7, 0.0, 0.0, 0.0]}, "relaxation_volume_Å3": {"PBEsol": -6.5, "r²SCAN": -7.0, "RPBE": -7.2}, "slopes_of_the_formation_energy": {"meV_per_%_of_biaxial_strain": {"(0 0 1)": {"PBEsol": 58, "r²SCAN": 65, "RPBE": 58}}, "meV_per_%_of_strain_under_uniaxial_stress": {"[1 0 0]": {"PBEsol": 24, "r²SCAN": 27, "RPBE": 24}}}, "agreement_of_the_methods": "Each of the defect's volumes and slopes has 3 methods. Of the 3 that aren't close to zero, they agree on every sign, and their range is a median 11% of the largest size.", "series_in_PBEsol": {"hydrostatic_pressure": {"volume_change_%": [-1.5, 0.0, 1.5], "pressure_GPa": [1.42, 0.0, -1.33], "defect": {"change_in_formation_energy_meV": [-56, 0, 56], "mean_distance_from_Nb_to_its_12_nearest_Al_Å": [2.844, 2.858, 2.87]}}, "biaxial_strain_on_(0 0 1)": {"strain_%": [-2.0, -1.0, 0.0, 1.0, 2.0], "stress_GPa": [-4.75, -2.26, 0.0, 2.05, 3.88], "volume_change_per_unit_strain": 1.56, "defect": {"change_in_formation_energy_meV": [-128, -61, 0, 56, 106], "mean_distance_from_Nb_to_its_12_nearest_Al_Å": [2.831, 2.845, 2.858, 2.871, 2.883]}}, "uniaxial_stress_along_[1 0 0]": {"strain_%": [-1.0, 0.0, 1.0], "stress_GPa": [-1.79, 0.0, 1.74], "volume_change_per_unit_strain": 0.64, "defect": {"change_in_formation_energy_meV": [-26, 0, 22], "mean_distance_from_Nb_to_its_12_nearest_Al_Å": [2.852, 2.858, 2.863]}}}, "run_times": ["PBEsol relaxation, in the DFT code (108 atoms): 52 s on 32 vCPUs (Intel Xeon).", "PBEsol relaxation and search for lower states of the perfect supercell, in the DFT code (108 atoms): 32 s on 32 vCPUs (AMD EPYC).", "PBEsol relaxation and search for lower states, in the DFT code (108 atoms): 94 s on 32 vCPUs (Intel Xeon).", "PBEsol relaxations and searches for lower states under strain of the perfect supercell, in the DFT code, 3 runs (108 atoms): 64 to 221 s each on 32 vCPUs (AMD EPYC).", "PBEsol relaxations and searches for lower states under strain, in the DFT code, 3 runs (108 atoms): 136 to 989 s each on 32 vCPUs (AMD EPYC).", "r²SCAN relaxation and search for lower states of the perfect supercell, in the DFT code (108 atoms): 53 s on 32 vCPUs (AMD EPYC).", "r²SCAN relaxation and search for lower states, in the DFT code (108 atoms): 1,301 s on 32 vCPUs (Intel Xeon).", "RPBE relaxation and search for lower states of the perfect supercell, in the DFT code (108 atoms): 46 s on 32 vCPUs (AMD EPYC).", "RPBE relaxation and search for lower states, in the DFT code (108 atoms): 323 s on 32 vCPUs (Intel Xeon)."]}